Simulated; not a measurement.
{"series": "A free film of a compound in the phase cubic P-43m (the rhombohedral R3m phase before any strain) with (111) faces, 5 layers of cations thick, at its crystal's own lattice, with 2 × (O replaced by 2 F) on each face of the cell", "what_changes": "the compound", "about": "These values are gathered from the members' own records, and the series may have further members that aren't given here. A pair of members is compared in the methods that have both. The methods disagree on it if two put it in opposite orders, each by more than any stated margin, and it's otherwise too close to tell if one is within that margin. Signs are counted likewise. A percentage is null where the mean size is within the margin. Agreement between methods doesn't show that they're right.", "quantities": [{"quantity": "the film's energy over the compound's usual crystal, against free HF and H2O at 0 K, in meV per cation", "methods_and_checks": ["Single points, in VASP unless another code is named, on r²SCAN+rVV10 structures that the learned potential PET-MAD searched, at 0 K with static nuclei. One-shot HSE06 is HSE06's energy and levels on r²SCAN+rVV10's orbitals, without self-consistency. It hasn't been checked against measurements. A search with twice the effort, from another seed, found a lower form, by over 0.02 J/m², in 3 of 34 films with an ending or moved ions that keep their phase. The largest gain was 0.09 J/m², or 8% of their mean surface energy. The records give the forms so found, but a film with no such start may have missed as much."], "members": [{"member": "HfO2", "note": "It has left its phase, as it was cut. Its cut leaves two unlike faces.", "r²SCAN+rVV10": 78.7, "r²SCAN": 23.3, "PBEsol": 51.7, "LDA": 71.1, "one-shot HSE06": 21.9}, {"member": "ZrO2", "note": "It has left its phase, as it was cut, and its middle fits the tetragonal (P4₂/nmc) crystal. Its cut leaves two unlike faces.", "r²SCAN+rVV10": 16.6, "r²SCAN": -22.9, "PBEsol": 6.4, "LDA": 8.7, "one-shot HSE06": -0.1}], "agreement": {"margin": 3.0, "all methods": {"on_each_member's_sign": {"agree": 1, "disagree": 1}, "on_each_pair's_order": {"agree": 1, "disagree": 0}}, "r²SCAN against r²SCAN+rVV10": {"on_each_member's_sign": {"agree": 1, "disagree": 1}, "on_each_pair's_order": {"agree": 1, "disagree": 0}, "mean_difference": -47.5, "mean_absolute_difference_as_percent_of_the_mean_size": 99.6, "mean_absolute_difference_in_changes_between_members_as_percent_of_their_mean_size": 25.6}, "PBEsol against r²SCAN+rVV10": {"on_each_member's_sign": {"agree": 2, "disagree": 0}, "on_each_pair's_order": {"agree": 1, "disagree": 0}, "mean_difference": -18.6, "mean_absolute_difference_as_percent_of_the_mean_size": 39.0, "mean_absolute_difference_in_changes_between_members_as_percent_of_their_mean_size": 27.1}, "LDA against r²SCAN+rVV10": {"on_each_member's_sign": {"agree": 2, "disagree": 0}, "on_each_pair's_order": {"agree": 1, "disagree": 0}, "mean_difference": -7.75, "mean_absolute_difference_as_percent_of_the_mean_size": 16.3, "mean_absolute_difference_in_changes_between_members_as_percent_of_their_mean_size": 0.5}, "one-shot HSE06 against r²SCAN+rVV10": {"on_each_member's_sign": {"agree": 1, "disagree": 0, "too_close_to_tell": 1}, "on_each_pair's_order": {"agree": 1, "disagree": 0}, "mean_difference": -36.8, "mean_absolute_difference_as_percent_of_the_mean_size": 77.1, "mean_absolute_difference_in_changes_between_members_as_percent_of_their_mean_size": 64.6}}}, {"quantity": "the film's gap, in eV", "methods_and_checks": ["Single points, in VASP unless another code is named, on r²SCAN+rVV10 structures that the learned potential PET-MAD searched, at 0 K with static nuclei. One-shot HSE06 is HSE06's energy and levels on r²SCAN+rVV10's orbitals, without self-consistency. The crystals' ionisation energies in HSE06, one-shot or self-consistent, against 9 from photoemission on oxides and GaN: 7% off on average (our mark is 10%), and 3 are too large in size; the changes between them are 71% off (mark 50%), and 24 of 27 go the right way. This missed our marks. A search with twice the effort, from another seed, found a lower form, by over 0.02 J/m², in 3 of 34 films with an ending or moved ions that keep their phase. The largest gain was 0.09 J/m², or 8% of their mean surface energy. The records give the forms so found, but a film with no such start may have missed as much. One-shot gaps are wider than self-consistent ones by 10% in TiO2, 32% in CeO2, and within 5% of them in our other compounds that had both."], "members": [{"member": "HfO2", "note": "It has left its phase, as it was cut. Its cut leaves two unlike faces.", "r²SCAN+rVV10": 5.44, "one-shot HSE06": 6.71}, {"member": "ZrO2", "note": "It has left its phase, as it was cut, and its middle fits the tetragonal (P4₂/nmc) crystal. Its cut leaves two unlike faces.", "r²SCAN+rVV10": 4.78, "one-shot HSE06": 6.0}], "agreement": {"margin": 0.05, "one-shot HSE06 against r²SCAN+rVV10": {"on_each_member's_sign": {"agree": 2, "disagree": 0}, "on_each_pair's_order": {"agree": 1, "disagree": 0}, "mean_difference": 1.24, "mean_absolute_difference_as_percent_of_the_mean_size": 24.4, "mean_absolute_difference_in_changes_between_members_as_percent_of_their_mean_size": 7.6}}}, {"quantity": "the energy of the change from the bare film, against free HF and H2O at 0 K, in eV for each (O replaced by 2 F)", "methods_and_checks": ["Single points, in VASP unless another code is named, on r²SCAN+rVV10 structures that the learned potential PET-MAD searched, at 0 K with static nuclei. One-shot HSE06 is HSE06's energy and levels on r²SCAN+rVV10's orbitals, without self-consistency. It hasn't been checked against measurements. A search with twice the effort, from another seed, found a lower form, by over 0.02 J/m², in 3 of 34 films with an ending or moved ions that keep their phase. The largest gain was 0.09 J/m², or 8% of their mean surface energy. The records give the forms so found, but a film with no such start may have missed as much."], "members": [{"member": "HfO2", "note": "It has left its phase, as it was cut. Its cut leaves two unlike faces.", "r²SCAN+rVV10": -2.423, "r²SCAN": -2.478, "PBEsol": -2.15, "LDA": -2.254, "one-shot HSE06": -2.372}, {"member": "ZrO2", "note": "It has left its phase, as it was cut, and its middle fits the tetragonal (P4₂/nmc) crystal. Its cut leaves two unlike faces.", "r²SCAN+rVV10": -2.32, "r²SCAN": -2.314, "PBEsol": -2.064, "LDA": -2.206, "one-shot HSE06": -2.163}], "agreement": {"margin": 0.03, "all methods": {"on_each_member's_sign": {"agree": 2, "disagree": 0}, "on_each_pair's_order": {"agree": 1, "disagree": 0}}, "r²SCAN against r²SCAN+rVV10": {"on_each_member's_sign": {"agree": 2, "disagree": 0}, "on_each_pair's_order": {"agree": 1, "disagree": 0}, "mean_difference": -0.0245, "mean_absolute_difference_as_percent_of_the_mean_size": 1.3, "mean_absolute_difference_in_changes_between_members_as_percent_of_their_mean_size": 59.2}, "PBEsol against r²SCAN+rVV10": {"on_each_member's_sign": {"agree": 2, "disagree": 0}, "on_each_pair's_order": {"agree": 1, "disagree": 0}, "mean_difference": 0.264, "mean_absolute_difference_as_percent_of_the_mean_size": 11.2, "mean_absolute_difference_in_changes_between_members_as_percent_of_their_mean_size": 16.5}, "LDA against r²SCAN+rVV10": {"on_each_member's_sign": {"agree": 2, "disagree": 0}, "on_each_pair's_order": {"agree": 1, "disagree": 0}, "mean_difference": 0.141, "mean_absolute_difference_as_percent_of_the_mean_size": 6.0, "mean_absolute_difference_in_changes_between_members_as_percent_of_their_mean_size": 53.4}, "one-shot HSE06 against r²SCAN+rVV10": {"on_each_member's_sign": {"agree": 2, "disagree": 0}, "on_each_pair's_order": {"agree": 1, "disagree": 0}, "mean_difference": 0.104, "mean_absolute_difference_as_percent_of_the_mean_size": 4.4, "mean_absolute_difference_in_changes_between_members_as_percent_of_their_mean_size": 102.9}}}]}